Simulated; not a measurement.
{"formula": "Zr6SnBi2", "space_group": "P-62m", "property": "optical response and colour of a metal", "method": {"name": "r²SCAN", "program": "our DFT code", "known_error": "In our tests on 21 metals, its reflectance near 633 nm missed the measured one by 4 percentage points in the median, but by 19 to 28 in copper, TiN and AuAl₂, and in an earlier test by 38 in VN."}, "notes": ["The spectrum is that of independent particles, without local fields or spin–orbit coupling. The free electrons' damping isn't calculated, but taken as 0.1 eV. The transitions between bands are smeared by 0.1 eV, and their lifetimes, which would smooth peaks and dips, are left out.", "A reflectance is a flat surface's at normal incidence, and the colour is that of its mirror reflection in daylight. They and ε are means over polarisations. The film is free-standing and has that mean ε, and the sunlight is AM1.5G. The sphere is far smaller than the wavelength, and a value for a range is a mean over photon energy. The dip is the lowest clear local minimum from 390 to 750 nm, and its place is only rough.", "The lowest plasmon is taken as the first energy at which ε₁ rises through zero with an ε₂ under 2, or under 5 if that zero is sharp. The strongest peak of energy loss can lie far higher. Over 8 eV ε₁ often grazes zero, so the plasmon can be many eV wide, and another zero could have counted. Its energy hasn't been tested against measurement."], "values": {"unscreened_plasma_energy_of_free_electrons_eV": 1.64, "polarisation_of_plasmon_and_onset": "none, as they are those of the mean ε", "lowest_plasmon_eV": 16.33, "interband_onset_eV": null, "reflectance_percent": {"450 nm": 37, "550 nm": 46, "633 nm": 63, "650 nm": 64}, "permittivity_at_633_nm": {"ε1": -9.1, "ε2": 19}, "dip_in_reflectance": {"wavelength_nm": 490, "reflectance_percent": 34}, "interband_ε2": {"0.5 eV": 38, "0.75 eV": 40, "1 eV": 34, "1.25 eV": 36, "1.5 eV": 37, "2 eV": 17, "3 eV": 14, "5 eV": 8.9}, "plasmonic_quality_−ε1/ε2_at_633_nm": 0.48, "colour_CIELAB": {"L*": 75, "a*": 12, "b*": 13, "C*": 18}, "sunlight_absorbed_by_an_opaque_piece_percent": 45, "daylight_through_a_10_nm_film_percent": 37, "width_of_hyperbolic_range_eV": 0.0, "absorption_of_a_small_sphere_in_water_um2_per_um3": {"400 to 700 nm": 16, "700 to 1350 nm": 3.6}, "mean_interband_ε2_from_800_to_2500_nm": 37}, "structure": {"cell": {"a": 7.765, "c": 4.088}, "sites": [["Zr", "3f", 0.4008, 0, 0], ["Zr", "3g", 0.7494, 0, 0.5], ["Sn", "1a", 0, 0, 0], ["Bi", "2d", "1/3", "2/3", 0.5]], "relaxed_in": "r²SCAN", "starting_structure": "a calculated one from the Alexandria database"}, "ground_state": {"method": "r²SCAN", "program": "our DFT code", "energy_above_hull_meV_per_atom": 9, "magnetic_order": "none"}, "repeats": [{"of": "a metal's optical spectrum", "report": ["Where the record gives no value, any figure that this repeat has for it isn't a value either.", "Optical spectrum by independent particles, in VASP with r²SCAN, on the structure that r²SCAN relaxed in our DFT code, without local fields or spin–orbit coupling. It takes from our DFT code what the highest bands add to ε₁. The free electrons' damping isn't calculated, but taken as 0.1 eV. VASP smears the transitions by 0.22 eV, against 0.1 in our DFT code, so more of the lowest ones' absorption can show at 0.5 eV.", "The free electrons' plasma energy is 1.67 eV (1.5 across c and 1.9 along c). The plasmon is given for light polarised along c, where the crystal conducts best. That polarisation's ε₁ first rises through zero at 0.20 eV, but with an ε₂ of 72 that is too damped to count as a plasmon. The lowest zero that is sharp, or has little loss, is the plasmon at 16.19 eV.", "The transitions between bands give a mean ε₂ of 40 at 0.5 eV, 35 at 1 eV, 18 at 2 eV, 14 at 3 eV and 8.9 at 5 eV. Up to 8 eV, it has peaks of 16 at 3.4 eV and 11 at 6.3 eV. For light polarised along c, their ε₂ is already over 1 at 0.3 eV, the lowest energy that is looked at, so no onset is given. A clear window, in which it stays under 1 just above the plasmon, is looked for only where the plasmon lies under 5 eV.", "At 633 nm (1.96 eV) the mean ε is −6.5 + 20i, so that −ε₁/ε₂ is 0.33, and a flat surface reflects 60%, as a mean over polarisations. By axis it reflects 62% across c and 57% along c, a contrast of 5 points.", "It reflects 38% at 450 nm, 47% at 550 nm and 61% at 650 nm, with a dip to 36% at 482 nm. In daylight that is a lightness L* of 75, with a* = 9 (red is positive and green negative) and b* = 12 (yellow is positive and blue negative), for a chroma of 15.", "An opaque piece absorbs 46% of sunlight (AM1.5G), and a free film 10 nm thick, with its ε averaged over directions, would pass 35% of daylight.", "A sphere of it in water, far smaller than the wavelength, has a cross-section for absorption, in μm² for each μm³, of 16 from 400 to 700 nm and 3.7 from 700 to 1350 nm, as means over photon energy. Between 0.5 and 5 eV its most prominent peak is at 2.33 eV, where it is 22 and ε is −0.92 + 9.7i for the polarisation that absorbs most. By 5 eV it has risen further, to 46. The sphere's plasmon needs ε₁ near −3.5 and a small ε₂.", "From 800 to 2500 nm the transitions between bands give a mean ε₂ of 36. Within that range their ε₂ is 40 at 0.5 eV, 37 at 0.75 eV, 35 at 1 eV, 35 at 1.25 eV and 35 at 1.5 eV.", "From 5.41 eV to 6.07 eV, ε₁ is negative for one polarisation and positive for another, and that is the widest of several such stretches. But to count as hyperbolic it has to be larger in size than ε₂ in both, and no such range is 0.05 eV wide. Within that stretch it comes nearest at 5.77 eV, where ε is 0.96 + 9.9i across c and −0.94 + 9.6i along c.", "These values are from the mean of the spectra on several k-meshes, whose plasma energies are 1.7, 1.7 and 1.7 eV."]}], "notes_on_the_results": {"notes": ["The free electrons' plasma energy is 1.64 eV (1.6 across c and 1.7 along c). The mean ε₁ first rises through zero at 0.14 eV, but with an ε₂ of 107 that is too damped to count as a plasmon. The lowest zero that is sharp, or has little loss, is the plasmon at 16.33 eV.", "Up to 8 eV, the mean ε₂ of the transitions between bands has local peaks of 17 at 3.6 eV and 11 at 6.4 eV. It is already over 1 at 0.3 eV, the lowest energy that is looked at, so no onset is given. A clear window, in which it stays under 1 just above the plasmon, is looked for only where the plasmon lies under 5 eV.", "At 633 nm, depending on the polarisation, it reflects 65% across c and 60% along c, a contrast of 5 points.", "Between 0.5 and 5 eV, a small sphere of it in water absorbs with its most prominent peak at 2.30 eV, where its cross-section for each volume is 24 μm² per μm³ and ε is −1.6 + 8.9i for the polarisation that absorbs most. By 5 eV that cross-section has risen further, to 45. The sphere's plasmon needs ε₁ near −3.5 and a small ε₂.", "From 4.48 eV to 4.89 eV, ε₁ is negative for one polarisation and positive for another, and that is the widest of several such stretches. But to count as hyperbolic it has to be larger in size than ε₂ in both, and no such range is 0.05 eV wide. Within that stretch it comes nearest at 4.72 eV, where ε is 1.6 + 8.1i across c and −1.3 + 9.1i along c."]}, "run_times": {"this_property": ["Our DFT code, r²SCAN single point with independent-particle optics (9 atoms, 396 k-points, 149 bands, k·p interpolation between the k-points): 1.8 min on 4 vCPUs (AMD EPYC)."]}}